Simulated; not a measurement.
{"formula": "NaIn2MoF8", "space_group": "C2/m", "property": "relaxed structure and formation energy", "method": {"name": "r²SCAN+U (U = 2.7 eV on Mo)", "program": "dft", "known_error": "On oxides and halides with a U in our tests, it missed measured formation enthalpies by 0.03 eV per atom and volumes by 1% on average. Its competing phases and elements may have used any of our builds. Put on one zero, their energies agreed within 0.13 meV per atom in nine of ten, but about one magnetic run in fifty ended in another state."}, "notes": ["A learned potential took the relaxation's first steps, and DFT finished it. No distortion of lower symmetry was looked for, except any that an order of spins or orbitals brings, so the crystal may be unstable against one.", "The hull is built from a list of measured and predicted phases of these elements, in the same method. Most of those were relaxed by a learned potential and then loosely by DFT, which in a few left the potential's cell as it was.", "The energies of the metals with a U, and of O₂, F₂ and Cl₂, each have a shift that is fitted to measured formation enthalpies.", "In our tests on fluorides of Cr and Co, the method favoured the metal's higher valence by about 0.2 eV per metal atom, which bears on the energy above the hull.", "A label such as F1 counts that element's sites, in the structure's order.", "The formation energy is relative to bcc Na, tetragonal In, Mo's fitted energy and F₂'s fitted energy.", "Our list of phases has no other structure of this formula, so none was compared.", "The gap in r²SCAN+U may be too narrow, but a U on Mo or W can also open a gap in a crystal that is really a metal.", "r²SCAN+U can choose the wrong magnetic order, or give one to a crystal that really has none."], "caution": "Some of these results are doubtful; see the notes after them.", "structure": {"cell": {"a": 8.569, "b": 7.299, "c": 6.028, "beta": 92.34}, "sites": [["Na", "2a", 0, 0, 0], ["In", "4i", 0.4483, 0, 0.2787], ["Mo", "2c", 0, 0, 0.5], ["F", "4i", 0.1936, 0, 0.3106], ["F", "4i", 0.3592, 0, 0.9464], ["F", "8j", 0.0748, 0.1939, 0.7325]], "relaxed_in": "r²SCAN+U (U = 2.7 eV on Mo)", "before_relaxation": {"source": "a calculated one from the Alexandria database", "space_group": "C2/m", "cell": {"a": 8.757, "b": 7.457, "c": 6.122, "beta": 92.24}, "sites": [["Na", "2a", 0, 0, 0], ["In", "4i", 0.4492, 0, 0.2788], ["Mo", "2c", 0, 0, 0.5], ["F", "4i", 0.1971, 0, 0.3186], ["F", "4i", 0.3595, 0, 0.9475], ["F", "8j", 0.0711, 0.1949, 0.7323]]}}, "values": {"formation_energy_eV_per_atom": -2.683, "energy_above_hull_meV_per_atom": 24, "band_gap_eV": 3.2, "gap_is_direct": true, "least_direct_gap_eV": 3.2, "density_g_per_cm3": 4.41, "volume_Å3_per_atom": 15.7, "magnetic_order": "ferromagnetic", "kind_of_order_is_decided_in_this_method": false, "net_moment_μB_per_formula_unit": 3.0, "dimensions_of_bonding": 3, "is_polar": false, "nearest_neighbours_Å": {"Mo–F": 2.05, "In–F": 2.11, "Na–F": 2.26}, "neighbours": {"Na": "6 F (4 at 2.26 and 2 at 2.45 Å) [2 more F at 3.11 Å]", "In": "5 F at 2.11 to 2.24 Å and 1 In at 2.78 Å", "Mo": "6 F (2 at 2.05 and 4 at 2.08 Å) [MoF₆ octahedron, angles 82 to 98°]", "F1": "1 Mo at 2.05 Å, 1 In at 2.20 Å and 1 Na at 2.45 Å", "F2": "2 In at 2.11 and 2.18 Å (110° apart)", "F3": "1 Mo at 2.08 Å, 1 In at 2.24 Å and 1 Na at 2.26 Å"}, "shortest_distances_of_other_pairs_Å": {"Na–Mo": 3.01, "In–Mo": 3.9}, "lowest_mixture_of_other_formulas": [{"formula": "NaInF4", "space_group": "P2_1", "share_of_atoms": 0.5, "formation_energy_eV_per_atom": -2.914, "structure_is_from": "our own calculations"}, {"formula": "InF3", "space_group": "R-3c", "share_of_atoms": 0.333, "formation_energy_eV_per_atom": -2.82, "structure_is_from": "the Materials Project"}, {"formula": "MoF3", "space_group": "R-3c", "share_of_atoms": 0.111, "formation_energy_eV_per_atom": -2.795, "structure_is_from": "the Materials Project"}, {"formula": "Mo", "share_of_atoms": 0.056}], "energy_above_that_mixture_meV_per_atom": 24}, "notes_on_the_results": {"notes": ["The lowest orders that were compared lie within 1 meV per magnetic atom of each other, so in this method the crystal would order only below about 10 K, if at all, unless other pairs of spins couple more strongly.", "Through its 6 F, Na shares faces with 2 Mo, and corners with 6 In. Through its 5 F, In shares an edge with 1 In, and corners with 3 Na and 3 Mo. Through its 6 F, Mo shares faces with 2 Na, and corners with 6 In.", "The lowest calculated mixture of competing phases rests on the fitted energy of Mo, with which that metal's compounds are usually off by 0.1 eV for each of its atoms, and seldom by over 0.3. Alloys and other metal-rich compounds of Mo are left out in r²SCAN+U, and one of them might lower the mixture.", "The magnetic order is undecided, since the lowest states are too close to rank with confidence.", "The gap depends on the order: in r²SCAN+U and on the same k-points, another state, with opposed spins and no net moment, has a gap that is 0.05 eV wider.", "Occupations of the d shells' natural orbitals, out of 1 for each spin, with U = 2.7 eV on Mo: Mo, majority 0.99, 0.98 × 2, 0.23 × 2 and minority 0.20 × 2, 0.10, 0.09, 0.08.", "The band gap is direct, at the zone-boundary point k = (0, 0, 0.5). Both edges of the gap belong to the majority spin. Here k is in the reciprocal axes of the conventional cell."]}, "run_times": {"relaxation_and_ground_state": ["The learned potential PET-MAD, first guess at the structure, which DFT may not use (12 atoms): 10 s on 4 vCPUs (AMD EPYC).", "r²SCAN+U single point, 10 runs: from 14 s (12 atoms, 48 k-points, spin-polarised, light settings) to 25 s (24 atoms, 21 k-points, spin-polarised, light settings) on 4 vCPUs (Intel Xeon), summing to 3.2 min.", "r²SCAN+U single point, 4 runs (spin-polarised): from 9 s (24 atoms, 24 k-points, light settings) to 26 s (24 atoms, 100 k-points) on 16 vCPUs (Intel Xeon), summing to 59 s.", "r²SCAN+U relaxation (12 atoms, 48 k-points, spin-polarised, 8 steps): 13 s on 16 vCPUs (Intel Xeon).", "r²SCAN+U single point with band energies, 2 runs (12 atoms, 200 k-points, spin-polarised): 10 s (bands at 18 k-points) and 27 s (bands at 90 k-points) on 16 vCPUs.", "Together these used 42 vCPU-minutes."]}}